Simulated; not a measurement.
{"material": "amorphous Si₆₇H₃₃ at 2.182 g/cm³", "family": "covalent amorphous films", "design": {"base": "Si", "second": "H", "second_percent": 33, "third": null, "third_percent": 0, "fourth": null, "fourth_percent": 0, "packing": 101}, "nominal_atomic_percent": {"H": 33.0, "Si": 67.0}, "method": "Learned potentials (NEPs) cooled 6 melts of about 129 atoms (starting temperature 1800 to 2000 K) at 4 to 280 K/ps, at the design's density. Of several coolings of each, the amorphous one of lowest energy was annealed by the learned potential PET-MAD. The amorphous ones were 6 from NEP89. r²SCAN+rVV10 then relaxed each glass's atoms at 0 K. Springs hindered gas molecules from forming while it was hot, and where there is Si they also hinder any O from bonding to C or H. The density is an input. So fast a quench leaves far more dangling bonds than a real film has, and the composition may really crystallise or unmix. VASP then calculated the cells in r²SCAN+rVV10 at one k-point, without spin. A cell counts as relaxed if no force is over 0.15 eV/Å. A learned potential proposes how the ions follow a strain or a field, and directions in which it slides are pinned. That can leave one cell's modulus a fifth too high. The moduli are Voigt's averages, an upper bound. Neighbours are counted within 0.4 Å of the sum of their covalent radii but not across four-membered rings, and their means are over the atoms other than hydrogen. The mean bond length averages each kind of bond's median, and leaves out bonds to hydrogen. The formation energy is from the elements' crystals and molecules, whose runs had their own cutoff and k-meshes, with no correction. The electrons' responses are plain r²SCAN's. The spectrum is of independent electrons on a finer mesh, with the empty bands raised by HSE06's shift. The index is at 633 nm, from ε∞ in a finite field, with that spectrum's dispersion. A defect's absorption can pull a cell's index below √ε∞.", "check_against_measurements": {"summary": "Against measurements on deposited films, at their measured densities, this method's mean error, and its root-mean-square error in a change, were: Young's modulus 15% high and 31% (9 cases, and 4 with no value); index 31% high and 76% (10 cases, and 7 with no value); dielectric constant κ 4% low and 23% (13 cases, and 1 with no value). Over amorphous materials of all sorts, they were 1% high and 2% for 50 bond lengths, and 1% high and 13% for 53 coordination numbers. The index did no better than predicting no change. No formation energy or thermal conductivity was compared.", "properties": {"Young's modulus": {"bar": "missed, with an error in a change of 31%, against a bar of 22% and 143% for predicting no change", "least_change_taken_as_resolved": "37%"}, "dielectric constant κ": {"bar": "missed, with an error in a change of 23%, against a bar of 15% and 40% for predicting no change", "least_change_taken_as_resolved": "27%"}, "mean bond length": {"bar": "missed, with an error in a change of 2.7% among films, against a bar of 2% and 22% for predicting no change", "least_change_taken_as_resolved": "4%"}, "mean coordination number": {"bar": "missed, with an error in a change of 13% (15% among films), against a bar of 10% and 69% for predicting no change", "least_change_taken_as_resolved": "17%"}}, "failed": {"refractive index": "an error in a change of 76%, against a bar of 3.5% and 18% for predicting no change"}}, "density_g_per_cm3": {"mean": 2.182, "standard_error": 0.0, "cells": 6}, "youngs_modulus_gpa": {"mean": 86.332, "standard_error": 1.66, "cells": 6}, "refractive_index": {"mean": 3.709, "standard_error": 0.037, "cells": 2}, "static_dielectric_constant": {"mean": 13.842, "standard_error": 0.15, "cells": 2}, "mean_coordination": {"mean": 4.0, "standard_error": 0.008, "cells": 6}, "mean_bond_length_angstrom": {"mean": 2.323, "standard_error": 0.002, "cells": 6}, "formation_energy_ev_per_atom": {"mean": 0.224, "standard_error": 0.004, "cells": 6}, "pressure_gpa": {"mean": 5.01, "standard_error": 0.211, "cells": 6}, "reuss_lower_bound_on_youngs_modulus_gpa": 83.711, "neighbours": {"H": {"Si": {"number": 1.008, "median_distance_angstrom": 1.487}}, "Si": {"H": {"number": 0.496, "median_distance_angstrom": 1.487}, "Si": {"number": 3.504, "median_distance_angstrom": 2.323}}}, "notes_on_the_results": {"remarks": ["Cell 1 gave no response to a field. Its ε∞ was very uneven or far too large, as a level in the gap can make it, and is left out.", "Cell 2 gave no response to a field. Its gap in r²SCAN is under 0.25 eV, which is too narrow for a finite field.", "HSE06's highest filled and lowest empty levels at Γ, which may be a defect's, lie 0.65, 0.32, 0.72, 0.88 eV apart in the cells. It puts the six levels on each side of the gap 0.38 eV further apart, on average, than r²SCAN does.", "The cells' own indices are 3.746, 3.672.", "These cells' mean spectrum absorbs at the index's wavelength (α is about 90,000 cm⁻¹), so that figure is the real part."]}, "run_times": ["melt and quenches on learned NEPs in LAMMPS, and an anneal on PET-MAD-S 1.6, 6 runs (128 to 132 atoms): 4,046 to 6,480 s each on 4 vCPUs (AMD EPYC).", "r²SCAN+rVV10 relaxation in VASP, 6 runs (128 to 132 atoms): 324 to 1,361 s each on 16 vCPUs (AMD EPYC, Intel Xeon).", "r²SCAN response to a field in VASP, 3 runs (128 atoms): 1,218 to 2,939 s each on 16 vCPUs (AMD EPYC, Intel Xeon).", "r²SCAN+rVV10 force constants in VASP, 3 runs (128 atoms): 452 to 627 s each on 16 vCPUs (AMD EPYC, Intel Xeon).", "r²SCAN+rVV10 elastic constants in VASP, 6 runs (128 to 132 atoms): 582 to 954 s each on 16 vCPUs (AMD EPYC, Intel Xeon).", "HSE06 levels in VASP, 4 runs (128 to 132 atoms): 57 to 86 s each on 16 vCPUs (AMD EPYC, Intel Xeon).", "r²SCAN optical spectrum in VASP, 4 runs (128 to 132 atoms): 308 to 382 s each on 16 vCPUs (AMD EPYC, Intel Xeon).", "r²SCAN response to a field in VASP, with no result: 60 s on 16 vCPUs (Intel Xeon)."]}